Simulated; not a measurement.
{"formula": "K2Li2PaSe4", "space_group": "C2/m", "property": "electric field gradients and quadrupole couplings", "method": {"name": "r²SCAN+rVV10", "program": "dft", "known_error": "In our tests on 74 crystals, none a known magnet or with a U, 83 quadrupole couplings lay typically 10% from the measured ones, but small ones can be far off, and in four salts with nearly degenerate d orbitals Fe's Mössbauer splittings were mostly 1.6 to 3 times too large."}, "notes": ["The gradients are for atoms at rest. Vzz is the tensor's principal value of largest size. A coupling is the size of eQVzz/h, for the isotope's tabulated quadrupole moment Q (Stone, IAEA, INDC(NDS)-0833, 2021). A site's number counts its element's sites in the structure's order.", "Spin–orbit coupling is left out, which can move the gradients at and beside Pa. In our tests it moved some heavy elements' by next to nothing, and Bi's in Bi₂Se₃ by over half.", "The gradients are those of the magnetic state, whose order, uneven filling of the orbitals or slight distortion can give a site a gradient or an asymmetry that the structure's symmetry forbids. Where it makes a site's atoms differ, the largest is given. An NQR line leaves out the hyperfine field of that order, which would split it.", "The remaining notes are on the crystal's structure and ground state.", "Few compounds of Pa have been made, so a missing competing phase is likelier than usual.", "A partly filled 5f shell has several states in r²SCAN, and a calculation can end in one that is up to 0.1 eV per atom above the lowest, with another gap and another ranking of the magnetic orders.", "r²SCAN puts the filled 5f levels of protactinium too high and the empty ones too low, so the real gap may be much wider than r²SCAN's.", "With spin–orbit coupling a gap in r²SCAN+rVV10 is usually too narrow, so it needn't be nearer the real one than the gap without.", "r²SCAN+rVV10 can choose the wrong magnetic order, or give one to a crystal that really has none."], "caution": "Some of these results are doubtful; see the notes after them.", "values": {"sites": {"K": {"Vzz_1e21_V_per_m2": -0.51, "asymmetry": 0.24, "isotope": "39K", "quadrupole_coupling_size_MHz": 0.746, "highest_NQR_line_MHz": 0.376}, "Li": {"Vzz_1e21_V_per_m2": -0.033, "asymmetry": 0.86, "Vzz_axis": "along b", "isotope": "7Li", "quadrupole_coupling_size_MHz": 0.032, "highest_NQR_line_MHz": 0.018}, "Pa": {"Vzz_1e21_V_per_m2": null}, "Se1": {"Vzz_1e21_V_per_m2": 2.73, "asymmetry": 0.12}, "Se2": {"Vzz_1e21_V_per_m2": -1.35, "asymmetry": 0.69}}}, "structure": {"cell": {"a": 15.361, "b": 4.246, "c": 7.719, "beta": 110.54}, "sites": [["K", "4i", 0.1384, 0, 0.5634], ["Li", "4i", 0.3169, 0, 0.0101], ["Pa", "2a", 0, 0, 0], ["Se", "4i", 0.1979, 0, 0.1778], ["Se", "4i", 0.4833, 0, 0.2401]], "relaxed_in": "r²SCAN+rVV10", "starting_structure": "a calculated one from the Alexandria database"}, "ground_state": {"method": "r²SCAN+rVV10", "program": "dft", "energy_above_hull_meV_per_atom": 3, "magnetic_order": "antiferromagnetic"}, "notes_on_the_results": {"notes": ["In 10²¹ V/m², Vzz comes out as +12.7 (asymmetry 0.25) at Pa. That isn't given as a value, since the f shell may be partly filled, and this calculation can't be relied on for which of its orbitals are filled.", "Where the asymmetry is near 1, Vzz's sign and axis say little.", "The remaining notes are on the crystal's structure and ground state.", "The ground state's moments on protactinium are the spins alone, without the orbital moments that spin–orbit coupling brings. The real moments on protactinium, and their order, may be quite different, or they may vanish."]}, "run_times": {"this_property": ["r²SCAN+rVV10 single point with electric field gradients (18 atoms, 100 k-points, spin-polarised): 1.9 min on 16 vCPUs (Intel Xeon)."]}}